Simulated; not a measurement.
{"title": "On ScF₃(100) at its fivefold site, one Sc atom takes 3 CH₃COO in exchange for the surface's halide", "sort": "ligand exchange", "process": "A model of a step in thermal atomic layer etching. Materials and reagents are varied systematically, so this pair needn't be a known or workable etch.", "surface": "ScF₃(100) at its fivefold site. The reacting atom is one of the top Sc atoms, chosen for its low coordination. It starts with 5 F as neighbours, of which no F is terminal.", "notation": "Each energy is that of its equation's right side less the left, so it's negative where energy is released. What isn't in square brackets is a gas.", "series": [{"series": "On fluorides and fluorinated surfaces, a metal atom takes 3 CH₃COO in exchange for the surface's halide", "what_changes": "the surface", "here": "ScF₃(100) at its fivefold site"}, {"series": "On ScF₃(100) at its fivefold site, one Sc atom takes 3 of an anionic ligand in exchange for the surface's halide", "what_changes": "the ligand", "here": "CH₃COO"}, {"series": "On ScF₃(100) at its fivefold site, one Sc atom takes one CH₃COO after another", "what_changes": "their number", "here": 3}, {"series": "On fluorides and fluorinated surfaces, a metal atom takes as many CH₃COO as its valence", "what_changes": "the surface", "here": "ScF₃(100) at its fivefold site"}], "method": {"slab": "The slab was cut from the crystal, at r²SCAN+rVV10's lattice, as a stoichiometric and nonpolar one whose ending the learned potential PET-MAD chose. Both its sides were relaxed in r²SCAN+rVV10 before its lowest atoms were held. For this record DFT relaxed all but the 35 held atoms of the slab's 120 (Sc₃₀F₉₀), in a periodic cell of 12.72 by 12.72 Å at 90° (1.62 nm²) that is 32.5 Å high.", "dft": "Plane-wave PAW DFT in our DFT code, with a cutoff of 570 eV (around which the plane waves fade out), the Γ point alone, Gaussian smearing of 0.02 eV and a dipole correction. Each gas is one molecule in a box, at the same cutoff. Structures were converged on r²SCAN+rVV10's own forces, to 0.03 eV/Å unless a doubt says otherwise, by our optimiser, in which a learned potential only chooses the next point. Each energy is then a single point with a search for lower electronic states, magnetic ones included. The values in HSE06-D3(BJ), rev-vdW-DF2, RPBE and ωB97M-V are such single points on r²SCAN+rVV10's structures, and not those methods' own minima or saddles. RPBE has no dispersion term, so can put a state that dispersion binds, as it does a large adsorbed molecule, far too high.", "search": "Each changed surface was searched with the potential PET-MAD-S 1.6, learned from r²SCAN without spin, with D3(BJ) added, in 432 to 528 relaxations from random starts, short hot dynamics, ligands placed anew and hops of anions. Only forms in which every ligand is whole and bonded to the reacting atom, and no other metal atom has moved by over 1.6 Å, were counted. Those counts include a deeper search, from new starts and with more moves of anions, for the surface with 2 CH₃COO on its Sc atom and 2 F fewer, the surface with 3 CH₃COO on its Sc atom and 3 F fewer and the surface without its Sc atom and 3 F. The vacancy was also searched without the limit on moves. More starts were then made from these states' forms and their relatives' (with other ligands, or more or fewer, on this slab or a like one), and most were first relaxed and ranked with a second learned potential. Such a start led DFT to the given form of [the surface with 2 CH₃COO on its Sc atom and 2 F fewer], [the surface with 3 CH₃COO on its Sc atom and 3 F fewer], [the surface without its Sc atom and 3 F] and [the surface without its Sc atom and 3 F, with its other metal atoms free to change sites]. This record's counts and times leave out that ranking, and the starts that weren't kept. Molecules' shapes and spins were searched with the learned potential OrbMol-v2. DFT relaxed the lowest one or few of each, and its own lowest is given. A lower form may exist.", "crystal": "The bulk crystal is ScF₃ in the space group Pm-3m, relaxed in r²SCAN+rVV10, with a 5×5×5 mesh of k-points."}, "known_errors": ["This sort missed our check against the temperatures at which chlorosilanes and TiCl₄ begin to etch fluoride powders, which tests only an order. Over 17 cases, the energy of an atom's whole removal from one flat face in r²SCAN+rVV10 put 28 of 38 like pairs (74%) in the measured order, where the mark was 75% and chance gives 50%. Those cases rest on seven slabs, and no other ligand or sort of surface was tested.", "A search with twice the effort and another seed led DFT to a form of one of the changed surfaces over 0.1 eV lower in 11 of 46 repeated cases (by up to 1.33 eV). Those repeats were made without any deeper search. On halides, slabs with 1.5 to 2.1 times the atoms changed 12 cases' energies by 0.076 eV on average (2.1% of their mean size), and by at most 0.22. VASP, on the same structures and where it found the same total moments, changed 26 cases' energies by 0.035 eV on average (1.3% of their mean size), and by at most 0.18. A finer k-mesh changed 24 cases' energies by 0.007 eV on average (0.2% of their mean size), and by at most 0.08.", "With two or more ligands on the atom, one search alone can miss a far lower form. ", "Molecules and crystals passed our check of the changes between like cases, against measured or tabulated enthalpies, which include the vibrations that these energies lack. r²SCAN+rVV10's mean errors, with their shares of the enthalpies' mean size, were 0.17 eV (5%) for 19 sublimations of halides, 0.10 eV (9%) for 13 gaseous dimers and adducts, 0.31 eV (33%) for 9 gas reactions that each exchange two to four F for Cl (half of it from InF₃ alone) and 0.33 eV (35%) for 4 reactions that form gaseous acetylacetonates. In the first two groups its values mostly lie above the enthalpies. On r²SCAN+rVV10's structures the four shares were 4, 8, 50 and 52% in HSE06-D3(BJ); 11, 10, 39 and 46% in rev-vdW-DF2; 43, 42, 41 and 53% in RPBE; 4, 5, 35 and 24% in ωB97M-V.", "Energies are electronic ones, extrapolated to no smearing, with no zero-point, thermal or entropy terms and no spin–orbit coupling. They hold for this slab and coverage, and the slab's size wasn't varied for this case.", "These are differences between minima. No barrier was calculated, nor any decomposition of the ligands, and each gas is the one written molecule, though some would condense or form larger ones."], "doubts": ["Some of these results are doubtful; see the notes after them."], "values": [{"quantity": "energy to take up the last ligand from its acid", "definition": "[the surface with 2 CH₃COO on its Sc atom and 2 F fewer] + CH₃COOH → [the surface with 3 CH₃COO on its Sc atom and 3 F fewer] + HF", "eV": {"r²SCAN+rVV10": 0.17, "HSE06-D3(BJ)": 0.33, "RPBE": 1.17, "ωB97M-V": 0.16}}, {"quantity": "energy for the atom to leave with its ligands", "definition": "[the surface with 3 CH₃COO on its Sc atom and 3 F fewer] → [the surface without its Sc atom and 3 F] + Sc(CH₃COO)₃", "eV": {"r²SCAN+rVV10": 5.44, "HSE06-D3(BJ)": 5.68, "rev-vdW-DF2": 4.89, "RPBE": 3.12, "ωB97M-V": 5.58}, "agreement": "The 4 methods with dispersion agree on the sign, and span 0.79 eV, or 15% of r²SCAN+rVV10's value. RPBE, without dispersion, has the same sign as r²SCAN+rVV10."}, {"quantity": "energy for the atom to leave as its plain halide", "definition": "[the starting surface] → [the surface without its Sc atom and 3 F] + ScF₃", "eV": {"r²SCAN+rVV10": 5.04, "HSE06-D3(BJ)": 5.53, "rev-vdW-DF2": 4.78, "RPBE": 4.57, "ωB97M-V": 5.09}, "agreement": "The 4 methods with dispersion agree on the sign, and span 0.75 eV, or 15% of r²SCAN+rVV10's value. RPBE, without dispersion, has the same sign as r²SCAN+rVV10."}, {"quantity": "energy of the whole removal from this site", "definition": "[the starting surface] + 3 CH₃COOH → [the surface without its Sc atom and 3 F] + Sc(CH₃COO)₃ + 3 HF", "eV": {"r²SCAN+rVV10": 4.45, "HSE06-D3(BJ)": 4.95, "rev-vdW-DF2": 4.42, "RPBE": 4.64, "ωB97M-V": 4.47}, "agreement": "The 4 methods with dispersion agree on the sign, and span 0.53 eV, or 12% of r²SCAN+rVV10's value. RPBE, without dispersion, has the same sign as r²SCAN+rVV10."}, {"quantity": "energy of the vacancy's healing", "definition": "[the surface without its Sc atom and 3 F] → [the surface without its Sc atom and 3 F, with its other metal atoms free to change sites]", "eV": {"r²SCAN+rVV10": -0.47, "HSE06-D3(BJ)": -0.46, "rev-vdW-DF2": -0.44, "ωB97M-V": -0.5}}, {"quantity": "energy of the whole removal from the bulk crystal", "definition": "[one Sc atom's share of the bulk crystal] + 3 CH₃COOH → Sc(CH₃COO)₃ + 3 HF", "eV": {"r²SCAN+rVV10": 3.17, "HSE06-D3(BJ)": 3.12, "rev-vdW-DF2": 2.91, "RPBE": 2.55, "ωB97M-V": 3.17}, "agreement": "The 4 methods with dispersion agree on the sign, and span 0.26 eV, or 8% of r²SCAN+rVV10's value. RPBE, without dispersion, has the same sign as r²SCAN+rVV10."}], "notes": ["In the search for the surface with 2 CH₃COO on its Sc atom and 2 F fewer, the learned potential met a form 0.49 eV below the given one, in which a ligand was no longer bonded to the reacting atom, and which DFT didn't calculate. That form was passed over, so the state may be metastable.", "In the search for the surface with 3 CH₃COO on its Sc atom and 3 F fewer, the learned potential met a form 0.83 eV below the given one, in which a ligand was no longer bonded to the reacting atom, and which DFT didn't calculate. That form was passed over, so the state may be metastable.", "The energies of leaving and removal are to the vacancy at the atom's own site. Adding the energy of healing gives them once its neighbours have moved. The healed form includes a wider rearrangement of the slab."], "states": {"about": "All of these are r²SCAN+rVV10's, unless a key names another method. An atom's number is its place in the cell, and a bonded neighbour is any atom within about 1.3 times the sum of the covalent radii. A slab's gap and edges are those of the whole thin slab at its k-points, surface states and underside included, so they aren't the material's own. Where a molecule has no bound empty level, its LUMO is a state of its box. The dipole is the whole cell's, and is positive where its positive end is on top. Numbers differ from state to state. Positions are those of the reacting atom, its ligands and their bonded neighbours, or of the atoms around a vacancy, with the vacuum along +z.", "each": [{"state": "the starting surface", "formula": "Sc₃₀F₉₀", "bonded_neighbours_Å": {"Sc23": "F70 1.92, F97 1.98, F98 1.99, F99 1.99, F92 1.99"}, "bonds_that_tie_it_to_the_surface_Å": {"Sc23": [1.92, 1.98, 1.99, 1.99, 1.99]}, "bader_charges_e": {"Sc23": 2.27}, "gap_eV": {"r²SCAN+rVV10": 5.96, "HSE06-D3(BJ)": 7.66}, "band_edges_from_the_vacuum_eV": {"r²SCAN+rVV10": {"highest_filled": -10.08, "lowest_empty": -4.12}, "HSE06-D3(BJ)": {"highest_filled": -11.18, "lowest_empty": -3.52}}, "dipole_e_Å": 0.01, "positions_Å": "Sc23 8.91 1.27 15.91; F70 8.82 1.41 13.99; F92 10.78 0.63 16.08; F97 9.55 3.12 16.28; F98 7.06 1.87 16.30; F99 8.31 -0.61 16.11"}, {"state": "the surface with 2 CH₃COO on its Sc atom and 2 F fewer", "formula": "Sc₃₀C₄H₆O₄F₈₈", "other_starts_relaxed_by_dft_lie_higher_by_eV": [0.09, 0.09, 0.48, 0.56], "bonded_neighbours_Å": {"Sc23": "F70 2.01, F92 2.02, F97 2.02, F98 2.05, O119 2.08, O129 2.10"}, "bonds_that_tie_it_to_the_surface_Å": {"Sc23": [2.01, 2.02, 2.02, 2.05]}, "ligands'_bonds_to_metal_atoms_Å": ["CH₃COO: O119–Sc23 2.08, O122–Sc24 2.03", "CH₃COO: O126–Sc22 2.09, O129–Sc23 2.10"], "rise_from_its_starting_place_Å": 0.07, "bader_charges_e": {"Sc23": 2.26, "O119": -1.29, "O122": -1.28, "O126": -1.26, "O129": -1.3, "sum over the ligands": -1.39}, "gap_eV": {"r²SCAN+rVV10": 4.99, "HSE06-D3(BJ)": 6.58}, "dipole_e_Å": 1.07}, {"state": "the surface with 3 CH₃COO on its Sc atom and 3 F fewer", "formula": "Sc₃₀C₆H₉O₆F₈₇", "other_starts_relaxed_by_dft_lie_higher_by_eV": [0.07, 0.24, 0.27, 0.34], "bonded_neighbours_Å": {"Sc23": "F70 2.01, F97 2.01, F92 2.03, O135 2.09, O128 2.11, O118 2.12"}, "bonds_that_tie_it_to_the_surface_Å": {"Sc23": [2.01, 2.01, 2.03]}, "ligands'_bonds_to_metal_atoms_Å": ["CH₃COO: O118–Sc23 2.12, O121–Sc22 2.10", "CH₃COO: O125–Sc30 2.05, O128–Sc23 2.11", "CH₃COO: O132–Sc26 2.08, O135–Sc23 2.09"], "rise_from_its_starting_place_Å": 0.1, "bader_charges_e": {"Sc23": 2.25, "O118": -1.29, "O121": -1.25, "O125": -1.28, "O128": -1.28, "O132": -1.27, "O135": -1.3, "sum over the ligands": -2.13}, "gap_eV": {"r²SCAN+rVV10": 5.04, "HSE06-D3(BJ)": 6.57}, "band_edges_from_the_vacuum_eV": {"r²SCAN+rVV10": {"highest_filled": -7.58, "lowest_empty": -2.54}, "HSE06-D3(BJ)": {"highest_filled": -8.51, "lowest_empty": -1.94}}, "dipole_e_Å": 1.52, "positions_Å": "Sc22 10.41 5.58 16.05; Sc23 9.07 1.06 16.00; Sc26 4.50 2.76 16.07; Sc30 12.71 -0.10 16.11; F70 8.77 1.55 14.08; F92 10.94 0.54 15.41; F97 8.28 -0.75 15.63; O118 9.70 2.93 16.79; C119 9.77 3.55 17.90; C120 9.67 2.83 19.21; O121 9.97 4.79 17.94; H122 10.66 2.40 19.43; H123 8.96 2.01 19.17; H124 9.42 3.53 20.00; O125 11.92 0.06 17.99; C126 10.74 -0.24 18.38; C127 10.58 -1.06 19.62; O128 9.70 0.14 17.79; H129 9.74 -1.74 19.50; H130 10.35 -0.39 20.45; H131 11.50 -1.60 19.86; O132 5.40 2.25 17.88; C133 6.44 1.53 17.85; C134 6.70 0.64 19.03; O135 7.22 1.54 16.85; H136 6.62 1.22 19.95; H137 7.64 0.11 18.95; H138 5.90 -0.10 19.06"}, {"state": "CH₃COOH", "formula": "C₂H₄O₂", "bonded_neighbours_Å": {"H1": "O2 0.97"}, "bader_charges_e": {"H1": 0.59, "O5": -1.23}}, {"state": "HF", "formula": "HF", "bonded_neighbours_Å": {"H1": "F2 0.92"}, "bader_charges_e": {"H1": 0.72, "F2": -0.72}}, {"state": "the surface without its Sc atom and 3 F", "formula": "Sc₂₉F₈₇", "other_starts_relaxed_by_dft_lie_higher_by_eV": [0.4, 0.5, 0.62, 0.79], "bonded_neighbours_Å": {"Sc13": "F39 1.91, F69 2.00, F68 2.00, F70 2.00, F61 2.01", "Sc25": "F100 1.99, F109 2.03, F77 2.04, F90 2.04, F99 2.08, F101 2.21", "Sc23": "F97 2.00, F108 2.01, F95 2.02, F71 2.03, F92 2.11, F96 2.16", "Sc24": "F74 1.98, F98 2.00, F94 2.00, F108 2.13, F97 2.13, F99 2.14", "Sc28": "F86 2.00, F105 2.01, F106 2.03, F89 2.04, F109 2.11, F100 2.14", "F95": "Sc23 2.02, Sc22 2.11", "F90": "Sc25 2.04, Sc29 2.09"}, "gap_eV": {"r²SCAN+rVV10": 5.6, "HSE06-D3(BJ)": 7.32}, "dipole_e_Å": 0.18, "positions_Å": "Sc13 8.92 1.25 11.89; Sc23 7.74 -3.77 15.88; Sc24 6.18 -6.68 15.83; Sc25 3.96 2.60 15.89; Sc28 1.01 4.07 15.81; F90 2.55 1.25 15.30; F95 9.05 -5.18 15.27"}, {"state": "Sc(CH₃COO)₃", "formula": "ScC₆H₉O₆", "bonded_neighbours_Å": {"Sc1": "O19 2.12, O9 2.13, O5 2.13, O12 2.13, O2 2.13, O16 2.13, C17 2.47, C10 2.47, C3 2.47"}, "bader_charges_e": {"Sc1": 2.14, "O2": -1.25, "O5": -1.25, "O9": -1.25, "O12": -1.25, "O16": -1.25, "O19": -1.25}, "homo_lumo_gap_eV": {"r²SCAN+rVV10": 5.47, "HSE06-D3(BJ)": 6.95}, "positions_Å": "Sc1 9.79 8.99 10.34; O2 9.66 7.17 9.23; C3 9.59 7.85 8.16; C4 9.43 7.17 6.84; O5 9.64 9.12 8.22; H6 8.38 7.21 6.57; H7 9.74 6.13 6.90; H8 9.99 7.70 6.07; O9 7.79 9.46 10.86; C10 7.94 8.84 11.96; C11 6.81 8.71 12.92; O12 9.07 8.29 12.21; H13 7.18 8.59 13.94; H14 6.14 9.57 12.84; H15 6.24 7.81 12.66; O16 11.88 8.99 10.76; C17 11.84 10.25 10.88; C18 13.08 11.03 11.17; O19 10.73 10.85 10.73; H20 12.85 11.87 11.82; H21 13.85 10.39 11.60; H22 13.45 11.44 10.23"}, {"state": "ScF₃", "formula": "ScF₃", "bonded_neighbours_Å": {"Sc1": "F3 1.84, F4 1.84, F2 1.84"}, "bader_charges_e": {"Sc1": 2.16, "F4": -0.72}}, {"state": "the surface without its Sc atom and 3 F, with its other metal atoms free to change sites", "formula": "Sc₂₉F₈₇", "other_starts_relaxed_by_dft_lie_higher_by_eV": [0.77, 0.79, 0.99, 1.0, 1.0, 1.1, 1.26], "bonded_neighbours_Å": {"Sc29": "F69 1.92, F96 1.96, F97 2.02, F91 2.02, F95 2.12", "F95": "Sc22 2.11, Sc29 2.12", "F69": "Sc29 1.92, Sc13 2.10", "F97": "Sc29 2.02, Sc23 2.17", "F96": "Sc29 1.96, Sc25 2.12", "F91": "Sc29 2.02, Sc26 2.12", "Sc26": "F81 1.95, F103 2.03, F104 2.04, F98 2.08, F109 2.09, F91 2.12", "Sc21": "F63 1.96, F105 2.04, F93 2.07, F107 2.10, F108 2.10, F92 2.10"}, "gap_eV": {"r²SCAN+rVV10": 5.53, "HSE06-D3(BJ)": 7.13}, "dipole_e_Å": 1.14}]}, "notes_on_the_results": {"doubts": ["In the surface without its Sc atom and 3 F, 3 atoms that lay over 6 Å from the site have moved by over 0.9 Å, so its energy includes a wider rearrangement, and may depend on the cell.", "Against the bulk crystal the vacancy costs 1.28 eV in r²SCAN+rVV10 but 1.83 in HSE06-D3(BJ), so its form may be peculiar to the former."]}, "run_times": ["r²SCAN+rVV10 relaxation in our DFT code, with the learned potential PET-MAD choosing the steps, 25 runs (116 to 138 atoms): 44 to 557 s each on 16 vCPUs (AMD EPYC, AMD EPYC 9755, Intel Xeon).", "r²SCAN+rVV10 single point in our DFT code, with a search for lower electronic states, 25 runs (116 to 138 atoms): 87 to 338 s each on 16 vCPUs (AMD EPYC, AMD EPYC 9755, Intel Xeon, Intel Xeon 6975P-C).", "search for low forms with the learned potential PET-MAD and D3(BJ), 7 runs (116 to 138 atoms): 1,313 to 4,792 s each on 16 vCPUs (AMD EPYC, Intel Xeon).", "search for low forms with the learned potential PET-MAD and D3(BJ), 3 runs (116 to 120 atoms): 1,536 to 3,007 s each on 32 vCPUs (AMD EPYC).", "rev-vdW-DF2 single point in our DFT code, with a search for lower electronic states, 5 runs (116 to 138 atoms): 55 to 161 s each on 16 vCPUs (AMD EPYC, AMD EPYC 9755).", "RPBE single point in our DFT code, with a search for lower electronic states, 5 runs (116 to 138 atoms): 38 to 126 s each on 16 vCPUs (AMD EPYC, AMD EPYC 9755).", "HSE06-D3(BJ) single point in our DFT code, with a search for lower electronic states, 5 runs (116 to 138 atoms): 18 to 24 s each on one H100.", "ωB97M-V single point in our DFT code, with a search for lower electronic states (120 atoms): 54 s on one H200.", "ωB97M-V single point in our DFT code, with a search for lower electronic states, 4 runs (116 to 138 atoms): 52 to 73 s each on one H100.", "search for a molecule's low forms with the learned potential OrbMol-v2, 4 runs (2 to 22 atoms): 13 to 68 s each on 8 vCPUs (AMD EPYC, Intel Xeon).", "r²SCAN+rVV10 relaxation of a molecule in our DFT code, with the learned potential OrbMol-v2 choosing the steps, 4 runs (2 to 22 atoms): 12 to 51 s each on 16 vCPUs (AMD EPYC, Intel Xeon).", "r²SCAN+rVV10 single point of a molecule in our DFT code, with a search for lower electronic states, 3 runs (2 to 8 atoms): 32 to 40 s each on 8 vCPUs (AMD EPYC).", "rev-vdW-DF2 single point of a molecule in our DFT code, with a search for lower electronic states, 3 runs (2 to 8 atoms): 18 to 25 s each on 8 vCPUs (AMD EPYC).", "RPBE single point of a molecule in our DFT code, with a search for lower electronic states, 3 runs (2 to 8 atoms): 9 to 12 s each on 8 vCPUs (AMD EPYC).", "HSE06-D3(BJ) single point of a molecule in our DFT code, with a search for lower electronic states, 3 runs (2 to 8 atoms): 19 to 28 s each on 8 vCPUs (AMD EPYC).", "ωB97M-V single point of a molecule in our DFT code, with a search for lower electronic states, 3 runs (2 to 8 atoms): 60 to 117 s each on 8 vCPUs (AMD EPYC).", "r²SCAN+rVV10 single point of a molecule in our DFT code, with a search for lower electronic states (22 atoms): 136 s on 16 vCPUs (Intel Xeon).", "rev-vdW-DF2 single point of a molecule in our DFT code, with a search for lower electronic states (22 atoms): 38 s on 16 vCPUs (AMD EPYC).", "RPBE single point of a molecule in our DFT code, with a search for lower electronic states (22 atoms): 21 s on 16 vCPUs (AMD EPYC).", "HSE06-D3(BJ) single point of a molecule in our DFT code, with a search for lower electronic states (22 atoms): 68 s on 16 vCPUs (AMD EPYC).", "ωB97M-V single point of a molecule in our DFT code, with a search for lower electronic states (22 atoms): 511 s on 16 vCPUs (Intel Xeon).", "r²SCAN+rVV10 single point of the bulk crystal in our DFT code, with a search for lower electronic states (4 atoms): 5 s on 16 vCPUs (AMD EPYC).", "rev-vdW-DF2 single point of the bulk crystal in our DFT code, with a search for lower electronic states (4 atoms): 4 s on 16 vCPUs (AMD EPYC).", "RPBE single point of the bulk crystal in our DFT code, with a search for lower electronic states (4 atoms): 5 s on 16 vCPUs (AMD EPYC).", "HSE06-D3(BJ) single point of the bulk crystal in our DFT code, with a search for lower electronic states (4 atoms): 13 s on one H200.", "ωB97M-V single point of the bulk crystal in our DFT code, with a search for lower electronic states (4 atoms): 16 s on one H200."]}